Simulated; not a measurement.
{"series": "On MgF₂(110), a compound of Si hands one Cl to one Mg atom, and leaves with one of the surface's halogen atoms", "what_changes": "the ligands that stay", "about": "These values are gathered from the members' own records, and the series may have further members that aren't given here. A pair of members is compared in the methods that have both. The methods disagree on it if two put it in opposite orders, each by more than any stated margin, and it's otherwise too close to tell if one is within that margin. Signs are counted likewise. A percentage is null where the mean size is within the margin. Agreement between methods doesn't show that they're right.", "quantities": [{"quantity": "the barrier from the lowest earlier minimum on the surface to the saddle, in eV", "methods_and_checks": ["A model of a step in thermal atomic layer etching. Materials and reagents are varied systematically, so this pair needn't be a known or workable etch. A star marks what is bound to the surface. Each gas is the one written molecule, though some would condense or form dimers, as those of Al and Ga do strongly. Plane-wave PAW DFT on slabs in the DFT code, with no zero-point terms. A learned potential proposed the structures, r²SCAN+rVV10 converged them, and any other method is a single point on those. This sort missed our check against the temperatures at which chlorosilanes begin to exchange Cl for F on fluoride powders, which tests only an order. Over 14 cases, the path's highest point over the free reagent in r²SCAN+rVV10 put 16 of 22 like pairs (73%) in the measured order, where the mark was 75% and chance gives 50%. No other reagent or sort of surface was tested. Si(CH₃)₄, which doesn't react, lay above SiCl₄ on 5 of the 5 fluorides that have both values, where the mark was 5 of 6. No single step's measured barrier was found. RPBE has no dispersion term, so can put a state that dispersion binds, as it does a large adsorbed molecule, far too high. The methods' agreement is therefore also counted without it. A search with twice the effort and another seed led DFT to a highest saddle or a product over 0.1 eV lower in 8 of 28 repeated cases (by up to 1.19 eV), and to another sort of outcome in 3. On bare oxides alone, it found a lower one in 4 of 7. "], "members": [{"member": "SiCl(CH₃)₃", "note": "F* + SiCl(CH₃)₃ → Cl* + SiF(CH₃)₃. Si goes to a bridging F that isn't bonded to that Mg atom. Once the gas had left, the ligand moved to another atom.", "r²SCAN+rVV10": 0.96, "HSE06-D3(BJ)": 0.99, "rev-vdW-DF2": 0.9, "RPBE": 1.0, "ωB97M-V": 0.94}, {"member": "SiCl₂(CH₃)₂", "note": "F* + SiCl₂(CH₃)₂ → Cl* + SiFCl(CH₃)₂. Si goes to a bridging F that isn't bonded to that Mg atom. Once the gas had left, the ligand moved to another atom.", "r²SCAN+rVV10": 0.9, "HSE06-D3(BJ)": 0.92, "rev-vdW-DF2": 0.85, "RPBE": 0.92, "ωB97M-V": 0.89}, {"member": "SiCl₃(CH₃)", "note": "F* + SiCl₃(CH₃) → Cl* + SiFCl₂(CH₃). Si goes to a bridging F that isn't bonded to that Mg atom. Once the gas had left, the ligand moved to another atom.", "r²SCAN+rVV10": 0.84, "HSE06-D3(BJ)": 0.84, "rev-vdW-DF2": 0.8, "RPBE": 0.91, "ωB97M-V": 0.82}, {"member": "SiCl₄", "note": "F* + SiCl₄ → Cl* + SiFCl₃. Si goes to a bridging F that isn't bonded to that Mg atom. Once the gas had left, the ligand moved to another atom.", "r²SCAN+rVV10": 0.7, "HSE06-D3(BJ)": 0.71, "rev-vdW-DF2": 0.68, "RPBE": 0.82, "ωB97M-V": 0.68}, {"member": "SiHCl(CH₃)₂", "note": "F* + SiHCl(CH₃)₂ → Cl* + SiHF(CH₃)₂. Si goes to a bridging F that isn't bonded to that Mg atom. In r²SCAN+rVV10 this path's own products lie 0.1 eV above the saddle. Once the gas had left, the ligand moved to another atom.", "r²SCAN+rVV10": 0.85, "HSE06-D3(BJ)": 0.89, "rev-vdW-DF2": 0.83, "RPBE": 0.91, "ωB97M-V": 0.83}], "agreement": {"margin": 0.03, "all methods but RPBE": {"on_each_member's_sign": {"agree": 5, "disagree": 0}, "on_each_pair's_order": {"agree": 8, "disagree": 0, "too_close_to_tell": 2}}, "all methods": {"on_each_member's_sign": {"agree": 5, "disagree": 0}, "on_each_pair's_order": {"agree": 7, "disagree": 0, "too_close_to_tell": 3}}, "HSE06-D3(BJ) against r²SCAN+rVV10": {"on_each_member's_sign": {"agree": 5, "disagree": 0}, "on_each_pair's_order": {"agree": 8, "disagree": 0, "too_close_to_tell": 2}, "mean_difference": 0.02, "mean_absolute_difference_as_percent_of_the_mean_size": 2.4, "mean_absolute_difference_in_changes_between_members_as_percent_of_their_mean_size": 17.2}, "rev-vdW-DF2 against r²SCAN+rVV10": {"on_each_member's_sign": {"agree": 5, "disagree": 0}, "on_each_pair's_order": {"agree": 8, "disagree": 0, "too_close_to_tell": 2}, "mean_difference": -0.038, "mean_absolute_difference_as_percent_of_the_mean_size": 4.5, "mean_absolute_difference_in_changes_between_members_as_percent_of_their_mean_size": 19.0}, "ωB97M-V against r²SCAN+rVV10": {"on_each_member's_sign": {"agree": 5, "disagree": 0}, "on_each_pair's_order": {"agree": 9, "disagree": 0, "too_close_to_tell": 1}, "mean_difference": -0.018, "mean_absolute_difference_as_percent_of_the_mean_size": 2.1, "mean_absolute_difference_in_changes_between_members_as_percent_of_their_mean_size": 3.4}, "RPBE against r²SCAN+rVV10": {"on_each_member's_sign": {"agree": 5, "disagree": 0}, "on_each_pair's_order": {"agree": 7, "disagree": 0, "too_close_to_tell": 3}, "mean_difference": 0.062, "mean_absolute_difference_as_percent_of_the_mean_size": 7.3, "mean_absolute_difference_in_changes_between_members_as_percent_of_their_mean_size": 39.7}}}, {"quantity": "the largest rise on the whole way from the reactants to the products, any desorption included, in eV", "methods_and_checks": ["A model of a step in thermal atomic layer etching. Materials and reagents are varied systematically, so this pair needn't be a known or workable etch. A star marks what is bound to the surface. Each gas is the one written molecule, though some would condense or form dimers, as those of Al and Ga do strongly. Plane-wave PAW DFT on slabs in the DFT code, with no zero-point terms. A learned potential proposed the structures, r²SCAN+rVV10 converged them, and any other method is a single point on those. This sort missed our check against the temperatures at which chlorosilanes begin to exchange Cl for F on fluoride powders, which tests only an order. Over 14 cases, the path's highest point over the free reagent in r²SCAN+rVV10 put 16 of 22 like pairs (73%) in the measured order, where the mark was 75% and chance gives 50%. No other reagent or sort of surface was tested. Si(CH₃)₄, which doesn't react, lay above SiCl₄ on 5 of the 5 fluorides that have both values, where the mark was 5 of 6. No single step's measured barrier was found. RPBE has no dispersion term, so can put a state that dispersion binds, as it does a large adsorbed molecule, far too high. The methods' agreement is therefore also counted without it. A search with twice the effort and another seed led DFT to a highest saddle or a product over 0.1 eV lower in 8 of 28 repeated cases (by up to 1.19 eV), and to another sort of outcome in 3. On bare oxides alone, it found a lower one in 4 of 7. "], "members": [{"member": "SiCl(CH₃)₃", "note": "F* + SiCl(CH₃)₃ → Cl* + SiF(CH₃)₃. Si goes to a bridging F that isn't bonded to that Mg atom. Once the gas had left, the ligand moved to another atom. In r²SCAN+rVV10 it is the leaving molecule's desorption (with any later settling of the surface), after the exchange, from the most strongly bound state that a separate search found, into which no path was calculated. Along the path alone it's 0.96 eV.", "r²SCAN+rVV10": 1.41, "HSE06-D3(BJ)": 1.42, "rev-vdW-DF2": 1.21, "RPBE": 1.0, "ωB97M-V": 1.38}, {"member": "SiCl₂(CH₃)₂", "note": "F* + SiCl₂(CH₃)₂ → Cl* + SiFCl(CH₃)₂. Si goes to a bridging F that isn't bonded to that Mg atom. Once the gas had left, the ligand moved to another atom. In r²SCAN+rVV10 it is the leaving molecule's desorption (with any later settling of the surface), after the exchange, from the most strongly bound state that a separate search found, into which no path was calculated. Along the path alone it's 0.93 eV.", "r²SCAN+rVV10": 1.4, "HSE06-D3(BJ)": 1.41, "rev-vdW-DF2": 1.2, "RPBE": 0.92, "ωB97M-V": 1.37}, {"member": "SiCl₃(CH₃)", "note": "F* + SiCl₃(CH₃) → Cl* + SiFCl₂(CH₃). Si goes to a bridging F that isn't bonded to that Mg atom. Once the gas had left, the ligand moved to another atom. In r²SCAN+rVV10 it is the leaving molecule's desorption (with any later settling of the surface), after the exchange, from the most strongly bound state that a separate search found, into which no path was calculated. Along the path alone it's 0.84 eV.", "r²SCAN+rVV10": 1.17, "HSE06-D3(BJ)": 1.19, "rev-vdW-DF2": 0.97, "RPBE": 0.96, "ωB97M-V": 1.14}, {"member": "SiCl₄", "note": "F* + SiCl₄ → Cl* + SiFCl₃. Si goes to a bridging F that isn't bonded to that Mg atom. Once the gas had left, the ligand moved to another atom. In r²SCAN+rVV10 it is the leaving molecule's desorption (with any later settling of the surface), after the exchange, from the most strongly bound state that a separate search found, into which no path was calculated. Along the path alone it's 0.70 eV.", "r²SCAN+rVV10": 0.94, "HSE06-D3(BJ)": 0.98, "rev-vdW-DF2": 0.76, "RPBE": 1.05, "ωB97M-V": 0.91}, {"member": "SiHCl(CH₃)₂", "note": "F* + SiHCl(CH₃)₂ → Cl* + SiHF(CH₃)₂. Si goes to a bridging F that isn't bonded to that Mg atom. In r²SCAN+rVV10 this path's own products lie 0.1 eV above the saddle. Once the gas had left, the ligand moved to another atom. In r²SCAN+rVV10 it is the leaving molecule's desorption (with any later settling of the surface), after the exchange, from the most strongly bound state that a separate search found, into which no path was calculated. Along the path alone it's 0.96 eV.", "r²SCAN+rVV10": 1.3, "HSE06-D3(BJ)": 1.28, "rev-vdW-DF2": 1.11, "RPBE": 0.91, "ωB97M-V": 1.26}], "agreement": {"margin": 0.03, "all methods but RPBE": {"on_each_member's_sign": {"agree": 5, "disagree": 0}, "on_each_pair's_order": {"agree": 9, "disagree": 0, "too_close_to_tell": 1}}, "all methods": {"on_each_member's_sign": {"agree": 5, "disagree": 0}, "on_each_pair's_order": {"agree": 2, "disagree": 6, "too_close_to_tell": 2}}, "HSE06-D3(BJ) against r²SCAN+rVV10": {"on_each_member's_sign": {"agree": 5, "disagree": 0}, "on_each_pair's_order": {"agree": 9, "disagree": 0, "too_close_to_tell": 1}, "mean_difference": 0.012, "mean_absolute_difference_as_percent_of_the_mean_size": 1.6, "mean_absolute_difference_in_changes_between_members_as_percent_of_their_mean_size": 11.1}, "rev-vdW-DF2 against r²SCAN+rVV10": {"on_each_member's_sign": {"agree": 5, "disagree": 0}, "on_each_pair's_order": {"agree": 9, "disagree": 0, "too_close_to_tell": 1}, "mean_difference": -0.194, "mean_absolute_difference_as_percent_of_the_mean_size": 15.6, "mean_absolute_difference_in_changes_between_members_as_percent_of_their_mean_size": 4.3}, "ωB97M-V against r²SCAN+rVV10": {"on_each_member's_sign": {"agree": 5, "disagree": 0}, "on_each_pair's_order": {"agree": 9, "disagree": 0, "too_close_to_tell": 1}, "mean_difference": -0.032, "mean_absolute_difference_as_percent_of_the_mean_size": 2.6, "mean_absolute_difference_in_changes_between_members_as_percent_of_their_mean_size": 1.7}, "RPBE against r²SCAN+rVV10": {"on_each_member's_sign": {"agree": 5, "disagree": 0}, "on_each_pair's_order": {"agree": 2, "disagree": 6, "too_close_to_tell": 2}, "mean_difference": -0.276, "mean_absolute_difference_as_percent_of_the_mean_size": 25.7, "mean_absolute_difference_in_changes_between_members_as_percent_of_their_mean_size": 117.9}}}, {"quantity": "the saddle's energy from the gas, in eV", "methods_and_checks": ["A model of a step in thermal atomic layer etching. Materials and reagents are varied systematically, so this pair needn't be a known or workable etch. A star marks what is bound to the surface. Each gas is the one written molecule, though some would condense or form dimers, as those of Al and Ga do strongly. Plane-wave PAW DFT on slabs in the DFT code, with no zero-point terms. A learned potential proposed the structures, r²SCAN+rVV10 converged them, and any other method is a single point on those. This sort missed our check against the temperatures at which chlorosilanes begin to exchange Cl for F on fluoride powders, which tests only an order. Over 14 cases, the path's highest point over the free reagent in r²SCAN+rVV10 put 16 of 22 like pairs (73%) in the measured order, where the mark was 75% and chance gives 50%. No other reagent or sort of surface was tested. Si(CH₃)₄, which doesn't react, lay above SiCl₄ on 5 of the 5 fluorides that have both values, where the mark was 5 of 6. No single step's measured barrier was found. RPBE has no dispersion term, so can put a state that dispersion binds, as it does a large adsorbed molecule, far too high. The methods' agreement is therefore also counted without it. A search with twice the effort and another seed led DFT to a highest saddle or a product over 0.1 eV lower in 8 of 28 repeated cases (by up to 1.19 eV), and to another sort of outcome in 3. On bare oxides alone, it found a lower one in 4 of 7. "], "members": [{"member": "SiCl(CH₃)₃", "note": "F* + SiCl(CH₃)₃ → Cl* + SiF(CH₃)₃. Si goes to a bridging F that isn't bonded to that Mg atom. Once the gas had left, the ligand moved to another atom.", "r²SCAN+rVV10": -0.07, "HSE06-D3(BJ)": -0.1, "rev-vdW-DF2": 0.05, "RPBE": 1.01, "ωB97M-V": -0.08}, {"member": "SiCl₂(CH₃)₂", "note": "F* + SiCl₂(CH₃)₂ → Cl* + SiFCl(CH₃)₂. Si goes to a bridging F that isn't bonded to that Mg atom. Once the gas had left, the ligand moved to another atom.", "r²SCAN+rVV10": -0.15, "HSE06-D3(BJ)": -0.18, "rev-vdW-DF2": -0.03, "RPBE": 0.89, "ωB97M-V": -0.15}, {"member": "SiCl₃(CH₃)", "note": "F* + SiCl₃(CH₃) → Cl* + SiFCl₂(CH₃). Si goes to a bridging F that isn't bonded to that Mg atom. Once the gas had left, the ligand moved to another atom.", "r²SCAN+rVV10": -0.1, "HSE06-D3(BJ)": -0.17, "rev-vdW-DF2": 0.02, "RPBE": 0.96, "ωB97M-V": -0.11}, {"member": "SiCl₄", "note": "F* + SiCl₄ → Cl* + SiFCl₃. Si goes to a bridging F that isn't bonded to that Mg atom. Once the gas had left, the ligand moved to another atom.", "r²SCAN+rVV10": -0.03, "HSE06-D3(BJ)": -0.1, "rev-vdW-DF2": 0.11, "RPBE": 1.05, "ωB97M-V": -0.04}, {"member": "SiHCl(CH₃)₂", "note": "F* + SiHCl(CH₃)₂ → Cl* + SiHF(CH₃)₂. Si goes to a bridging F that isn't bonded to that Mg atom. In r²SCAN+rVV10 this path's own products lie 0.1 eV above the saddle. Once the gas had left, the ligand moved to another atom.", "r²SCAN+rVV10": -0.16, "HSE06-D3(BJ)": -0.18, "rev-vdW-DF2": -0.04, "RPBE": 0.79, "ωB97M-V": -0.16}], "agreement": {"margin": 0.03, "all methods but RPBE": {"on_each_member's_sign": {"agree": 1, "disagree": 2, "too_close_to_tell": 2}, "on_each_pair's_order": {"agree": 5, "disagree": 0, "too_close_to_tell": 5}}, "all methods": {"on_each_member's_sign": {"agree": 0, "disagree": 5}, "on_each_pair's_order": {"agree": 5, "disagree": 0, "too_close_to_tell": 5}}, "HSE06-D3(BJ) against r²SCAN+rVV10": {"on_each_member's_sign": {"agree": 4, "disagree": 0, "too_close_to_tell": 1}, "on_each_pair's_order": {"agree": 5, "disagree": 0, "too_close_to_tell": 5}, "mean_difference": -0.044, "mean_absolute_difference_as_percent_of_the_mean_size": 43.1, "mean_absolute_difference_in_changes_between_members_as_percent_of_their_mean_size": 41.2}, "rev-vdW-DF2 against r²SCAN+rVV10": {"on_each_member's_sign": {"agree": 1, "disagree": 1, "too_close_to_tell": 3}, "on_each_pair's_order": {"agree": 8, "disagree": 0, "too_close_to_tell": 2}, "mean_difference": 0.124, "mean_absolute_difference_as_percent_of_the_mean_size": 121.6, "mean_absolute_difference_in_changes_between_members_as_percent_of_their_mean_size": 11.8}, "ωB97M-V against r²SCAN+rVV10": {"on_each_member's_sign": {"agree": 4, "disagree": 0, "too_close_to_tell": 1}, "on_each_pair's_order": {"agree": 8, "disagree": 0, "too_close_to_tell": 2}, "mean_difference": -0.006, "mean_absolute_difference_as_percent_of_the_mean_size": 5.9, "mean_absolute_difference_in_changes_between_members_as_percent_of_their_mean_size": 8.8}, "RPBE against r²SCAN+rVV10": {"on_each_member's_sign": {"agree": 0, "disagree": 4, "too_close_to_tell": 1}, "on_each_pair's_order": {"agree": 8, "disagree": 0, "too_close_to_tell": 2}, "mean_difference": 1.04, "mean_absolute_difference_as_percent_of_the_mean_size": 1021.6, "mean_absolute_difference_in_changes_between_members_as_percent_of_their_mean_size": 88.2}}}, {"quantity": "the adsorption energy, in eV", "methods_and_checks": ["A model of a step in thermal atomic layer etching. Materials and reagents are varied systematically, so this pair needn't be a known or workable etch. A star marks what is bound to the surface. Each gas is the one written molecule, though some would condense or form dimers, as those of Al and Ga do strongly. Plane-wave PAW DFT on slabs in the DFT code, with no zero-point terms. A learned potential proposed the structures, r²SCAN+rVV10 converged them, and any other method is a single point on those. This sort missed our check against the temperatures at which chlorosilanes begin to exchange Cl for F on fluoride powders, which tests only an order. Over 14 cases, the path's highest point over the free reagent in r²SCAN+rVV10 put 16 of 22 like pairs (73%) in the measured order, where the mark was 75% and chance gives 50%. No other reagent or sort of surface was tested. Si(CH₃)₄, which doesn't react, lay above SiCl₄ on 5 of the 5 fluorides that have both values, where the mark was 5 of 6. No single step's measured barrier was found. RPBE has no dispersion term, so can put a state that dispersion binds, as it does a large adsorbed molecule, far too high. The methods' agreement is therefore also counted without it. A search with twice the effort and another seed led DFT to a highest saddle or a product over 0.1 eV lower in 8 of 28 repeated cases (by up to 1.19 eV), and to another sort of outcome in 3. On bare oxides alone, it found a lower one in 4 of 7. "], "members": [{"member": "SiCl(CH₃)₃", "note": "F* + SiCl(CH₃)₃ → Cl* + SiF(CH₃)₃. Once the gas had left, the ligand moved to another atom.", "r²SCAN+rVV10": -1.03, "HSE06-D3(BJ)": -1.09, "rev-vdW-DF2": -0.86, "RPBE": 0.01, "ωB97M-V": -1.02}, {"member": "SiCl₂(CH₃)₂", "note": "F* + SiCl₂(CH₃)₂ → Cl* + SiFCl(CH₃)₂. Once the gas had left, the ligand moved to another atom.", "r²SCAN+rVV10": -1.05, "HSE06-D3(BJ)": -1.1, "rev-vdW-DF2": -0.88, "RPBE": -0.02, "ωB97M-V": -1.03}, {"member": "SiCl₃(CH₃)", "note": "F* + SiCl₃(CH₃) → Cl* + SiFCl₂(CH₃). Once the gas had left, the ligand moved to another atom.", "r²SCAN+rVV10": -0.94, "HSE06-D3(BJ)": -1.01, "rev-vdW-DF2": -0.78, "RPBE": 0.06, "ωB97M-V": -0.93}, {"member": "SiCl₄", "note": "F* + SiCl₄ → Cl* + SiFCl₃. Once the gas had left, the ligand moved to another atom.", "r²SCAN+rVV10": -0.73, "HSE06-D3(BJ)": -0.81, "rev-vdW-DF2": -0.57, "RPBE": 0.23, "ωB97M-V": -0.71}, {"member": "SiHCl(CH₃)₂", "note": "F* + SiHCl(CH₃)₂ → Cl* + SiHF(CH₃)₂. Once the gas had left, the ligand moved to another atom.", "r²SCAN+rVV10": -1.01, "HSE06-D3(BJ)": -1.07, "rev-vdW-DF2": -0.87, "RPBE": -0.12, "ωB97M-V": -0.99}], "agreement": {"margin": 0.03, "all methods but RPBE": {"on_each_member's_sign": {"agree": 5, "disagree": 0}, "on_each_pair's_order": {"agree": 7, "disagree": 0, "too_close_to_tell": 3}}, "all methods": {"on_each_member's_sign": {"agree": 1, "disagree": 2, "too_close_to_tell": 2}, "on_each_pair's_order": {"agree": 7, "disagree": 1, "too_close_to_tell": 2}}, "HSE06-D3(BJ) against r²SCAN+rVV10": {"on_each_member's_sign": {"agree": 5, "disagree": 0}, "on_each_pair's_order": {"agree": 7, "disagree": 0, "too_close_to_tell": 3}, "mean_difference": -0.064, "mean_absolute_difference_as_percent_of_the_mean_size": 6.7, "mean_absolute_difference_in_changes_between_members_as_percent_of_their_mean_size": 9.6}, "rev-vdW-DF2 against r²SCAN+rVV10": {"on_each_member's_sign": {"agree": 5, "disagree": 0}, "on_each_pair's_order": {"agree": 7, "disagree": 0, "too_close_to_tell": 3}, "mean_difference": 0.16, "mean_absolute_difference_as_percent_of_the_mean_size": 16.8, "mean_absolute_difference_in_changes_between_members_as_percent_of_their_mean_size": 9.6}, "ωB97M-V against r²SCAN+rVV10": {"on_each_member's_sign": {"agree": 5, "disagree": 0}, "on_each_pair's_order": {"agree": 8, "disagree": 0, "too_close_to_tell": 2}, "mean_difference": 0.016, "mean_absolute_difference_as_percent_of_the_mean_size": 1.7, "mean_absolute_difference_in_changes_between_members_as_percent_of_their_mean_size": 4.1}, "RPBE against r²SCAN+rVV10": {"on_each_member's_sign": {"agree": 1, "disagree": 2, "too_close_to_tell": 2}, "on_each_pair's_order": {"agree": 7, "disagree": 1, "too_close_to_tell": 2}, "mean_difference": 0.984, "mean_absolute_difference_as_percent_of_the_mean_size": 103.4, "mean_absolute_difference_in_changes_between_members_as_percent_of_their_mean_size": 50.7}}}, {"quantity": "the reaction energy, in eV", "methods_and_checks": ["A model of a step in thermal atomic layer etching. Materials and reagents are varied systematically, so this pair needn't be a known or workable etch. A star marks what is bound to the surface. Each gas is the one written molecule, though some would condense or form dimers, as those of Al and Ga do strongly. Plane-wave PAW DFT on slabs in the DFT code, with no zero-point terms. A learned potential proposed the structures, r²SCAN+rVV10 converged them, and any other method is a single point on those. This sort missed our check against the temperatures at which chlorosilanes begin to exchange Cl for F on fluoride powders, which tests only an order. Over 14 cases, the path's highest point over the free reagent in r²SCAN+rVV10 put 16 of 22 like pairs (73%) in the measured order, where the mark was 75% and chance gives 50%. No other reagent or sort of surface was tested. Si(CH₃)₄, which doesn't react, lay above SiCl₄ on 5 of the 5 fluorides that have both values, where the mark was 5 of 6. No single step's measured barrier was found. RPBE has no dispersion term, so can put a state that dispersion binds, as it does a large adsorbed molecule, far too high. The methods' agreement is therefore also counted without it. A search with twice the effort and another seed led DFT to a highest saddle or a product over 0.1 eV lower in 8 of 28 repeated cases (by up to 1.19 eV), and to another sort of outcome in 3. On bare oxides alone, it found a lower one in 4 of 7. "], "members": [{"member": "SiCl(CH₃)₃", "note": "F* + SiCl(CH₃)₃ → Cl* + SiF(CH₃)₃. Once the gas had left, the ligand moved to another atom. A first search with the ligand held on the reacting atom put it 0.5 eV higher in r²SCAN+rVV10.", "r²SCAN+rVV10": -0.05, "HSE06-D3(BJ)": -0.07, "rev-vdW-DF2": 0.06, "RPBE": 0.18, "ωB97M-V": -0.06}, {"member": "SiCl₂(CH₃)₂", "note": "F* + SiCl₂(CH₃)₂ → Cl* + SiFCl(CH₃)₂. Once the gas had left, the ligand moved to another atom. A first search with the ligand held on the reacting atom put it 0.5 eV higher in r²SCAN+rVV10.", "r²SCAN+rVV10": -0.12, "HSE06-D3(BJ)": -0.15, "rev-vdW-DF2": -0.01, "RPBE": 0.12, "ωB97M-V": -0.13}, {"member": "SiCl₃(CH₃)", "note": "F* + SiCl₃(CH₃) → Cl* + SiFCl₂(CH₃). Once the gas had left, the ligand moved to another atom. A first search with the ligand held on the reacting atom put it 0.5 eV higher in r²SCAN+rVV10.", "r²SCAN+rVV10": -0.17, "HSE06-D3(BJ)": -0.19, "rev-vdW-DF2": -0.05, "RPBE": 0.08, "ωB97M-V": -0.18}, {"member": "SiCl₄", "note": "F* + SiCl₄ → Cl* + SiFCl₃. Once the gas had left, the ligand moved to another atom. A first search with the ligand held on the reacting atom put it 0.5 eV higher in r²SCAN+rVV10.", "r²SCAN+rVV10": -0.19, "HSE06-D3(BJ)": -0.21, "rev-vdW-DF2": -0.06, "RPBE": 0.07, "ωB97M-V": -0.2}, {"member": "SiHCl(CH₃)₂", "note": "F* + SiHCl(CH₃)₂ → Cl* + SiHF(CH₃)₂. Once the gas had left, the ligand moved to another atom. A first search with the ligand held on the reacting atom put it 0.5 eV higher in r²SCAN+rVV10.", "r²SCAN+rVV10": -0.04, "HSE06-D3(BJ)": -0.07, "rev-vdW-DF2": 0.05, "RPBE": 0.2, "ωB97M-V": -0.06}], "agreement": {"margin": 0.03, "all methods but RPBE": {"on_each_member's_sign": {"agree": 2, "disagree": 2, "too_close_to_tell": 1}, "on_each_pair's_order": {"agree": 8, "disagree": 0, "too_close_to_tell": 2}}, "all methods": {"on_each_member's_sign": {"agree": 0, "disagree": 5}, "on_each_pair's_order": {"agree": 8, "disagree": 0, "too_close_to_tell": 2}}, "HSE06-D3(BJ) against r²SCAN+rVV10": {"on_each_member's_sign": {"agree": 5, "disagree": 0}, "on_each_pair's_order": {"agree": 8, "disagree": 0, "too_close_to_tell": 2}, "mean_difference": -0.024, "mean_absolute_difference_as_percent_of_the_mean_size": 21.1, "mean_absolute_difference_in_changes_between_members_as_percent_of_their_mean_size": 7.1}, "rev-vdW-DF2 against r²SCAN+rVV10": {"on_each_member's_sign": {"agree": 2, "disagree": 2, "too_close_to_tell": 1}, "on_each_pair's_order": {"agree": 8, "disagree": 0, "too_close_to_tell": 2}, "mean_difference": 0.112, "mean_absolute_difference_as_percent_of_the_mean_size": 98.2, "mean_absolute_difference_in_changes_between_members_as_percent_of_their_mean_size": 21.4}, "ωB97M-V against r²SCAN+rVV10": {"on_each_member's_sign": {"agree": 5, "disagree": 0}, "on_each_pair's_order": {"agree": 8, "disagree": 0, "too_close_to_tell": 2}, "mean_difference": -0.012, "mean_absolute_difference_as_percent_of_the_mean_size": 10.5, "mean_absolute_difference_in_changes_between_members_as_percent_of_their_mean_size": 4.8}, "RPBE against r²SCAN+rVV10": {"on_each_member's_sign": {"agree": 0, "disagree": 5}, "on_each_pair's_order": {"agree": 8, "disagree": 0, "too_close_to_tell": 2}, "mean_difference": 0.244, "mean_absolute_difference_as_percent_of_the_mean_size": 214.0, "mean_absolute_difference_in_changes_between_members_as_percent_of_their_mean_size": 16.7}}}]}